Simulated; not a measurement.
{"material": "amorphous In₄₀Ga₃₂Zn₂₈ oxide", "nominal_atomic_percent": {"Ga": 13.56, "In": 16.95, "O": 57.63, "Zn": 11.86}, "how_its_cells_were_made": "The learned potential PET-MAD-S 1.6 cooled 6 melts of about 98 atoms (starting temperature 3000 to 3400 K) at 67 to 75 K/ps, with its pressure corrected to DFT's, to 45% of their starting temperature, and then to 300 K in a few ps. VASP, in r²SCAN+rVV10 without spin, then relaxed each glass's atoms and volume at 0 K. Springs kept the hot anions from pairing. So fast a quench leaves more disorder than a real glass has, and the composition may really crystallise or unmix.", "cell": "Number 2 of 6. One cell's values scatter about the glass's.", "atoms_in_the_cell": {"Ga": 14, "In": 16, "O": 57, "Zn": 12}, "structure": {"method": "A learned potential's quench, last relaxed in r²SCAN+rVV10 by our DFT code.", "cubic_cell_side_angstrom": 10.651, "positions_angstrom": {"Ga": [[1.95, 3.57, 5.68], [7.62, 1.61, 2.58], [0.06, 5.76, 10.11], [6.1, 9.86, 8.6], [8.67, 6.03, 7.71], [1.3, 9.51, 6.24], [2.27, 3.4, 0.96], [6.69, 2.34, 7.93], [9.18, 8.69, 6.9], [1.52, 0.89, 3.34], [9.63, 9.9, 3.9], [5.05, 3.7, 5.78], [4.21, 5.04, 2.84], [2.69, 1.22, 9.03]], "In": [[3.84, 0.76, 5.92], [0.35, 3.45, 8.72], [3.71, 8.64, 3.6], [5.48, 1.99, 10.64], [6.56, 9.43, 2.1], [5.25, 7.06, 0.29], [6.26, 6.78, 5.06], [6.7, 10.28, 5.22], [0.5, 8.31, 1.79], [10.02, 3.68, 2.21], [0.77, 9.07, 9.25], [10.47, 0.9, 0.65], [8.93, 0.46, 8.57], [9.52, 6.59, 4.69], [8.28, 3.62, 5.35], [3.22, 9.97, 0.65]], "O": [[0.53, 0.03, 4.85], [6.54, 4.71, 6.07], [5.38, 10.03, 6.89], [4.44, 5.78, 9.54], [10.52, 10.06, 7.52], [5.23, 0.81, 4.4], [1.88, 7.77, 3.19], [7.35, 6.35, 9.01], [9.89, 7.44, 8.31], [7.88, 9.28, 8.26], [6.18, 0.87, 1.6], [1.6, 0.29, 10.21], [10.0, 1.88, 9.5], [8.35, 4.81, 1.22], [8.0, 7.31, 6.27], [9.41, 4.81, 9.06], [8.68, 9.98, 5.59], [0.58, 4.22, 0.39], [5.1, 8.46, 9.21], [4.28, 6.48, 4.06], [10.0, 7.11, 0.44], [0.18, 10.38, 2.39], [2.01, 8.31, 7.67], [4.61, 8.67, 1.56], [7.13, 3.02, 3.61], [2.45, 3.0, 9.54], [8.92, 2.07, 1.42], [6.37, 3.42, 9.4], [1.6, 5.4, 5.31], [3.46, 4.24, 6.71], [2.57, 4.88, 2.1], [8.23, 2.07, 6.95], [4.49, 3.67, 4.04], [5.23, 2.21, 6.84], [6.82, 0.85, 9.13], [3.98, 2.66, 1.29], [7.24, 7.92, 0.84], [3.05, 0.02, 2.67], [5.5, 5.45, 1.63], [4.24, 0.5, 9.82], [10.33, 5.55, 3.06], [2.42, 2.04, 4.67], [0.74, 2.82, 6.82], [7.96, 10.58, 3.25], [3.04, 9.4, 5.45], [2.46, 0.49, 7.4], [1.12, 2.21, 1.97], [9.46, 8.18, 3.17], [1.9, 8.37, 0.22], [1.31, 5.47, 8.65], [5.92, 8.69, 4.04], [9.46, 5.12, 6.28], [9.82, 2.7, 4.26], [7.66, 6.05, 3.71], [0.08, 7.98, 5.81], [4.78, 7.04, 6.61], [9.66, 9.8, 10.29]], "Zn": [[1.53, 5.89, 3.36], [8.55, 6.69, 1.89], [3.35, 6.09, 5.77], [3.9, 8.66, 7.34], [5.63, 6.52, 8.23], [4.41, 1.85, 3.02], [7.7, 4.64, 10.1], [10.4, 1.58, 5.76], [8.49, 8.12, 9.91], [0.89, 6.66, 7.14], [3.18, 4.7, 8.71], [6.95, 4.6, 2.55]]}}, "density": {"method": "The volume that VASP's r²SCAN+rVV10 gave after the learned potential's quench.", "known_error": "It was 4% from the measured density (root mean square) in 45 oxide glasses and dense films.", "g_per_cm3": 6.2}, "thermal_conductivity": {"method": "Calculated by the harmonic theory of Allen and Feldman, in r²SCAN+rVV10 without spin, by our plane-wave PAW DFT code. That relaxed the cell's atoms again at its volume, to 0.003 eV/Å, and found its force constants by perturbation theory, at 500 eV and Γ. They were interpolated to 4×4×4 wavevectors, with the long-ranged forces of the Born charges. A mode's diffusivity sums its couplings to the others by the heat flux, and we gave that sum's delta function a Gaussian's standard deviation of 1 meV, which is four spacings of the lower half of the modes. The modes have Bose–Einstein statistics, and the structure is frozen at every temperature. Anharmonicity, the long free paths of sound waves, any electrons' heat and a film's interfaces are left out.", "known_error": "It usually reads low, and it failed its check on films. For about 55 bulk oxide glasses at room temperature, it gave a median 0.8 of the measured value, and 0.65 to 1.1 for eight in ten. About a quarter of those were measured as diffusivities, which we multiplied by our own heat capacities. For 19 oxide and nitride films the median was 0.8 too, but that range was 0.5 to 1.6, and it predicted the changes between one laboratory's films no better than assuming none. In–Zn and In–Ga–Zn oxides read 0.45 to 0.75, and no oxide of Hf or Zr could be checked. Other temperatures are nearly unchecked, and the cold values can be much lower still, as Si₃N₄'s was at 100 K.", "at_300_k_w_per_m_k": 0.829, "along_x_y_and_z_at_300_k_w_per_m_k": [0.825, 0.794, 0.868], "by_temperature_w_per_m_k": {"100 K": 0.463, "150 K": 0.611, "200 K": 0.712, "250 K": 0.781, "300 K": 0.829, "400 K": 0.886, "500 K": 0.918, "600 K": 0.936}}, "dielectric_response": {"method": "Perturbation theory in r²SCAN+rVV10 by our DFT code, on a shifted 2×2×2 mesh, with the ions' part from the harmonic modes at Γ. One soft mode can dominate that part in a cell.", "known_error": "These weren't themselves checked against measurements. In 356 oxide cells both constants were a median 2% above those of a method in VASP, whose static constant erred by about 25% against measured oxides. That one was 1.6 to 1.8 times too high for five of nine films with much La or Zr, and only 0.4 to 0.6 of the four highest measured constants, those of Nb₂O₅, SrTa₂O₆, LaLuO₃ and a bismuth borate.", "electronic_dielectric_constant": 4.22, "static_dielectric_constant": 21.4, "mean_born_charges_e": {"Ga": 2.97, "In": 3.24, "O": -2.1, "Zn": 2.19}}, "run_times": ["r²SCAN+rVV10 relaxation, perturbation theory with a field and Allen–Feldman sums in our DFT code (99 atoms): 606 s on 16 vCPUs (AMD EPYC)."]}